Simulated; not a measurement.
{"formula": "Cr6GaAl", "space_group": "Pm-3", "property": "altermagnetism and spin splitting", "method": {"name": "r²SCAN", "program": "dft", "known_error": "Its classing of a given order agreed with a second analysis for all 137 antiferromagnets in our tests, so it is as sure as the calculated order and structure."}, "notes": ["The remaining notes are on the crystal's structure and ground state.", "r²SCAN puts the magnetic metals Cr, Fe and Co too low in energy beside many of their compounds, so one that has been made can seem unstable, most of all where that element is among its competing phases.", "r²SCAN can give a metal moments that are too large, or that the real one lacks, and can choose the wrong order.", "r²SCAN's large moments on Cr made several metals' volumes over 5% too large in our tests."], "caution": "The crystal's structure or ground state is in some doubt; see the notes after the results.", "structure": {"cell": {"a": 4.869}, "sites": [["Cr", "6f", 0.2503, 0, 0.5], ["Ga", "1a", 0, 0, 0], ["Al", "1b", 0.5, 0.5, 0.5]], "relaxed_in": "r²SCAN", "starting_structure": "a guess, made by putting other elements into another crystal's structure, and relaxing or resizing it with learned potentials"}, "values": {"is_altermagnet": false, "largest_spin_moment_within_a_sphere_μB": 2.94}, "ground_state": {"method": "r²SCAN", "program": "dft", "energy_above_hull_meV_per_atom": 106, "magnetic_order": "antiferromagnetic"}, "notes_on_the_results": {"notes": ["In the calculated order, spins are opposed in all of the Cr–Cr pairs at 2.43 Å and in half at 2.98 Å. The real crystal's pattern can be another.", "It isn't an altermagnet, since an inversion takes one spin's atoms to the other's, which makes the two spins' bands the same at every k-point. None of the orders that were searched is one.", "The remaining notes are on the crystal's structure and ground state.", "In its magnetic order, a distortion strains the crystal by up to 0.4% and shifts atoms by up to 0.09 Å, which is averaged out in the structure that is given."]}}